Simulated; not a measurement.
{"formula": "Sr10Mg4FeMo5O30", "space_group": "P-1", "property": "electric field gradients and quadrupole couplings", "method": {"name": "r²SCAN+U (U = 2.5 eV on Fe and 2.7 eV on Mo)", "program": "dft", "known_error": "In our tests on 74 crystals, none a known magnet or with a U, 83 quadrupole couplings lay typically 10% from the measured ones, but small ones can be far off, and in four salts with nearly degenerate d orbitals Fe's Mössbauer splittings were mostly 1.6 to 3 times too large."}, "notes": ["The gradients are for atoms at rest. Vzz is the tensor's principal value of largest size. A coupling is the size of eQVzz/h, for the isotope's tabulated quadrupole moment Q (Stone, IAEA, INDC(NDS)-0833, 2021). A site's number counts its element's sites in the structure's order.", "The gradients are those of the magnetic state, whose order, uneven filling of the orbitals or slight distortion can give a site a gradient or an asymmetry that the structure's symmetry forbids. Where it makes a site's atoms differ, the largest is given. An NQR line leaves out the hyperfine field of that order, which would split it.", "The remaining notes are on the crystal's structure and ground state.", "In our tests on oxides, the gap in r²SCAN with a U missed measured ones by 0.5 eV on average, and was about as often too wide as too narrow.", "r²SCAN+U can choose the wrong magnetic order, or give one to a crystal that really has none.", "With a U, an order of the d orbitals can distort a crystal far more than it really does."], "caution": "Some of these results are doubtful; see the notes after them.", "structure": {"cell": {"a": 9.654, "b": 9.731, "c": 14.725, "alpha": 108.46, "beta": 102.76, "gamma": 100.08}, "sites": [["Sr", "2i", 0.0254, 0.3012, 0.9251], ["Sr", "2i", 0.0754, 0.8999, 0.7756], ["Sr", "2i", 0.1256, 0.4985, 0.6259], ["Sr", "2i", 0.1746, 0.1004, 0.4753], ["Sr", "2i", 0.2241, 0.6988, 0.3238], ["Sr", "2i", 0.2743, 0.3014, 0.1751], ["Sr", "2i", 0.3257, 0.8992, 0.0249], ["Sr", "2i", 0.3755, 0.4998, 0.8754], ["Sr", "2i", 0.4244, 0.1018, 0.7263], ["Sr", "2i", 0.475, 0.6978, 0.5745], ["Mg", "2i", 0.0995, 0.1993, 0.7001], ["Mg", "2i", 0.1998, 0.4002, 0.3998], ["Mg", "2i", 0.2997, 0.5999, 0.0997], ["Mg", "2i", 0.4008, 0.8002, 0.8002], ["Fe", "1a", 0, 0, 0], ["Fe", "1f", 0.5, 0, 0.5], ["Mo", "2i", 0.0505, 0.5991, 0.8495], ["Mo", "2i", 0.15, 0.7993, 0.5504], ["Mo", "2i", 0.2507, 0.0006, 0.2501], ["Mo", "2i", 0.3506, 0.2003, 0.9502], ["Mo", "2i", 0.4497, 0.4006, 0.6503], ["O", "2i", 0.0008, 0.7034, 0.592], ["O", "2i", 0.0054, 0.787, 0.4338], ["O", "2i", 0.0257, 0.7901, 0.9206], ["O", "2i", 0.0738, 0.4059, 0.7773], ["O", "2i", 0.095, 0.4159, 0.2677], ["O", "2i", 0.1011, 0.4978, 0.1088], ["O", "2i", 0.1005, 0.9049, 0.2927], ["O", "2i", 0.1006, 0.9837, 0.1319], ["O", "2i", 0.1272, 0.9924, 0.6223], ["O", "2i", 0.1747, 0.6085, 0.4777], ["O", "2i", 0.1951, 0.6135, 0.9662], ["O", "2i", 0.2009, 0.695, 0.8066], ["O", "2i", 0.2033, 0.104, 0.9933], ["O", "2i", 0.2043, 0.1843, 0.8331], ["O", "2i", 0.2235, 0.1927, 0.321], ["O", "2i", 0.273, 0.8078, 0.1767], ["O", "2i", 0.2983, 0.3043, 0.6916], ["O", "2i", 0.2979, 0.8157, 0.666], ["O", "2i", 0.3006, 0.8969, 0.5059], ["O", "2i", 0.3038, 0.3868, 0.533], ["O", "2i", 0.3256, 0.393, 0.0214], ["O", "2i", 0.3757, 0.0075, 0.8771], ["O", "2i", 0.3972, 0.0165, 0.3647], ["O", "2i", 0.3974, 0.0972, 0.2062], ["O", "2i", 0.3991, 0.5039, 0.3918], ["O", "2i", 0.4052, 0.5852, 0.2326], ["O", "2i", 0.4263, 0.5934, 0.7219], ["O", "2i", 0.4731, 0.2092, 0.5784], ["O", "2i", 0.4968, 0.2155, 0.0666], ["O", "2i", 0.4987, 0.7034, 0.0921]], "relaxed_in": "r²SCAN+U (U = 2.5 eV on Fe and 2.7 eV on Mo)", "starting_structure": "a calculated one from the Materials Project"}, "values": {"sites": {"Sr1": {"Vzz_1e21_V_per_m2": -3.54, "asymmetry": 0.17, "isotope": "87Sr", "quadrupole_coupling_size_MHz": 26.1, "highest_NQR_line_MHz": 4.34}, "Sr2": {"Vzz_1e21_V_per_m2": -3.55, "asymmetry": 0.22, "isotope": "87Sr", "quadrupole_coupling_size_MHz": 26.2, "highest_NQR_line_MHz": 4.35}, "Sr3": {"Vzz_1e21_V_per_m2": -3.64, "asymmetry": 0.04, "isotope": "87Sr", "quadrupole_coupling_size_MHz": 26.8, "highest_NQR_line_MHz": 4.47}, "Sr4": {"Vzz_1e21_V_per_m2": -3.73, "asymmetry": 0.07, "isotope": "87Sr", "quadrupole_coupling_size_MHz": 27.5, "highest_NQR_line_MHz": 4.58}, "Sr5": {"Vzz_1e21_V_per_m2": -3.68, "asymmetry": 0.08, "isotope": "87Sr", "quadrupole_coupling_size_MHz": 27.1, "highest_NQR_line_MHz": 4.52}, "Sr6": {"Vzz_1e21_V_per_m2": -3.69, "asymmetry": 0.06, "isotope": "87Sr", "quadrupole_coupling_size_MHz": 27.2, "highest_NQR_line_MHz": 4.53}, "Sr7": {"Vzz_1e21_V_per_m2": -3.79, "asymmetry": 0.05, "isotope": "87Sr", "quadrupole_coupling_size_MHz": 28.0, "highest_NQR_line_MHz": 4.66}, "Sr8": {"Vzz_1e21_V_per_m2": -3.46, "asymmetry": 0.03, "isotope": "87Sr", "quadrupole_coupling_size_MHz": 25.5, "highest_NQR_line_MHz": 4.25}, "Sr9": {"Vzz_1e21_V_per_m2": -3.56, "asymmetry": 0.1, "isotope": "87Sr", "quadrupole_coupling_size_MHz": 26.3, "highest_NQR_line_MHz": 4.37}, "Sr10": {"Vzz_1e21_V_per_m2": -3.73, "asymmetry": 0.1, "isotope": "87Sr", "quadrupole_coupling_size_MHz": 27.5, "highest_NQR_line_MHz": 4.58}, "Mg1": {"Vzz_1e21_V_per_m2": 0.115, "asymmetry": 0.2, "Vzz_axis": "towards a neighbouring O", "isotope": "25Mg", "quadrupole_coupling_size_MHz": 0.555, "highest_NQR_line_MHz": 0.165}, "Mg2": {"Vzz_1e21_V_per_m2": -0.27, "asymmetry": 0.46, "Vzz_axis": "towards a neighbouring O", "isotope": "25Mg", "quadrupole_coupling_size_MHz": 1.3, "highest_NQR_line_MHz": 0.376}, "Mg3": {"Vzz_1e21_V_per_m2": 0.25, "asymmetry": 0.69, "Vzz_axis": "towards a neighbouring O", "isotope": "25Mg", "quadrupole_coupling_size_MHz": 1.19, "highest_NQR_line_MHz": 0.332}, "Mg4": {"Vzz_1e21_V_per_m2": -0.065, "asymmetry": 0.12, "Vzz_axis": "towards a neighbouring O", "isotope": "25Mg", "quadrupole_coupling_size_MHz": 0.313, "highest_NQR_line_MHz": 0.094}, "Fe1": {"Vzz_1e21_V_per_m2": 14.0, "asymmetry": 0.06}, "Fe2": {"Vzz_1e21_V_per_m2": 14.2, "asymmetry": 0.02}, "Mo1": {"Vzz_1e21_V_per_m2": 0.57, "asymmetry": 0.91, "isotope": "95Mo", "quadrupole_coupling_size_MHz": 0.302, "highest_NQR_line_MHz": 0.081}, "Mo2": {"Vzz_1e21_V_per_m2": -1.8, "asymmetry": 0.91, "isotope": "95Mo", "quadrupole_coupling_size_MHz": 0.957, "highest_NQR_line_MHz": 0.257}, "Mo3": {"Vzz_1e21_V_per_m2": -1.48, "asymmetry": 0.31, "isotope": "95Mo", "quadrupole_coupling_size_MHz": 0.79, "highest_NQR_line_MHz": 0.233}, "Mo4": {"Vzz_1e21_V_per_m2": 1.65, "asymmetry": 0.95, "isotope": "95Mo", "quadrupole_coupling_size_MHz": 0.879, "highest_NQR_line_MHz": 0.234}, "Mo5": {"Vzz_1e21_V_per_m2": -0.38, "asymmetry": 0.24, "isotope": "95Mo", "quadrupole_coupling_size_MHz": 0.2, "highest_NQR_line_MHz": 0.059}, "O1": {"Vzz_1e21_V_per_m2": 0.9, "asymmetry": 0.33, "isotope": "17O", "quadrupole_coupling_size_MHz": 0.559, "highest_NQR_line_MHz": 0.164}, "O2": {"Vzz_1e21_V_per_m2": 0.79, "asymmetry": 0.31, "isotope": "17O", "quadrupole_coupling_size_MHz": 0.489, "highest_NQR_line_MHz": 0.144}, "O3": {"Vzz_1e21_V_per_m2": 1.51, "asymmetry": 0.32, "isotope": "17O", "quadrupole_coupling_size_MHz": 0.936, "highest_NQR_line_MHz": 0.275}, "O4": {"Vzz_1e21_V_per_m2": 0.78, "asymmetry": 0.08, "isotope": "17O", "quadrupole_coupling_size_MHz": 0.482, "highest_NQR_line_MHz": 0.144}, "O5": {"Vzz_1e21_V_per_m2": 0.79, "asymmetry": 0.53, "isotope": "17O", "quadrupole_coupling_size_MHz": 0.49, "highest_NQR_line_MHz": 0.14}, "O6": {"Vzz_1e21_V_per_m2": 0.98, "asymmetry": 0.18, "isotope": "17O", "quadrupole_coupling_size_MHz": 0.605, "highest_NQR_line_MHz": 0.18}, "O7": {"Vzz_1e21_V_per_m2": 0.65, "asymmetry": 0.06, "isotope": "17O", "quadrupole_coupling_size_MHz": 0.4, "highest_NQR_line_MHz": 0.12}, "O8": {"Vzz_1e21_V_per_m2": 2.67, "asymmetry": 0.1, "isotope": "17O", "quadrupole_coupling_size_MHz": 1.66, "highest_NQR_line_MHz": 0.496}, "O9": {"Vzz_1e21_V_per_m2": 0.66, "asymmetry": 0.86, "isotope": "17O", "quadrupole_coupling_size_MHz": 0.407, "highest_NQR_line_MHz": 0.11}, "O10": {"Vzz_1e21_V_per_m2": 0.59, "asymmetry": 0.34, "isotope": "17O", "quadrupole_coupling_size_MHz": 0.365, "highest_NQR_line_MHz": 0.107}, "O11": {"Vzz_1e21_V_per_m2": 0.63, "asymmetry": 0.51, "isotope": "17O", "quadrupole_coupling_size_MHz": 0.39, "highest_NQR_line_MHz": 0.112}, "O12": {"Vzz_1e21_V_per_m2": 0.96, "asymmetry": 0.36, "isotope": "17O", "quadrupole_coupling_size_MHz": 0.597, "highest_NQR_line_MHz": 0.175}, "O13": {"Vzz_1e21_V_per_m2": 1.6, "asymmetry": 0.67, "isotope": "17O", "quadrupole_coupling_size_MHz": 0.993, "highest_NQR_line_MHz": 0.277}, "O14": {"Vzz_1e21_V_per_m2": 0.75, "asymmetry": 0.24, "isotope": "17O", "quadrupole_coupling_size_MHz": 0.466, "highest_NQR_line_MHz": 0.138}, "O15": {"Vzz_1e21_V_per_m2": 0.86, "asymmetry": 0.4, "isotope": "17O", "quadrupole_coupling_size_MHz": 0.531, "highest_NQR_line_MHz": 0.155}, "O16": {"Vzz_1e21_V_per_m2": 0.8, "asymmetry": 0.23, "isotope": "17O", "quadrupole_coupling_size_MHz": 0.494, "highest_NQR_line_MHz": 0.147}, "O17": {"Vzz_1e21_V_per_m2": 0.75, "asymmetry": 0.53, "isotope": "17O", "quadrupole_coupling_size_MHz": 0.467, "highest_NQR_line_MHz": 0.133}, "O18": {"Vzz_1e21_V_per_m2": 0.72, "asymmetry": 0.08, "isotope": "17O", "quadrupole_coupling_size_MHz": 0.448, "highest_NQR_line_MHz": 0.134}, "O19": {"Vzz_1e21_V_per_m2": 2.67, "asymmetry": 0.22, "isotope": "17O", "quadrupole_coupling_size_MHz": 1.65, "highest_NQR_line_MHz": 0.492}, "O20": {"Vzz_1e21_V_per_m2": 1.01, "asymmetry": 0.13, "isotope": "17O", "quadrupole_coupling_size_MHz": 0.625, "highest_NQR_line_MHz": 0.187}, "O21": {"Vzz_1e21_V_per_m2": 0.85, "asymmetry": 0.3, "isotope": "17O", "quadrupole_coupling_size_MHz": 0.524, "highest_NQR_line_MHz": 0.154}, "O22": {"Vzz_1e21_V_per_m2": 0.95, "asymmetry": 0.31, "isotope": "17O", "quadrupole_coupling_size_MHz": 0.585, "highest_NQR_line_MHz": 0.172}, "O23": {"Vzz_1e21_V_per_m2": 1.74, "asymmetry": 0.59, "isotope": "17O", "quadrupole_coupling_size_MHz": 1.08, "highest_NQR_line_MHz": 0.305}, "O24": {"Vzz_1e21_V_per_m2": 0.67, "asymmetry": 0.66, "isotope": "17O", "quadrupole_coupling_size_MHz": 0.418, "highest_NQR_line_MHz": 0.117}, "O25": {"Vzz_1e21_V_per_m2": 0.81, "asymmetry": 0.25, "isotope": "17O", "quadrupole_coupling_size_MHz": 0.501, "highest_NQR_line_MHz": 0.148}, "O26": {"Vzz_1e21_V_per_m2": 0.9, "asymmetry": 0.22, "isotope": "17O", "quadrupole_coupling_size_MHz": 0.555, "highest_NQR_line_MHz": 0.165}, "O27": {"Vzz_1e21_V_per_m2": 0.67, "asymmetry": 0.19, "isotope": "17O", "quadrupole_coupling_size_MHz": 0.417, "highest_NQR_line_MHz": 0.124}, "O28": {"Vzz_1e21_V_per_m2": 1.54, "asymmetry": 0.33, "isotope": "17O", "quadrupole_coupling_size_MHz": 0.954, "highest_NQR_line_MHz": 0.28}, "O29": {"Vzz_1e21_V_per_m2": -0.9, "asymmetry": 0.71, "isotope": "17O", "quadrupole_coupling_size_MHz": 0.56, "highest_NQR_line_MHz": 0.155}, "O30": {"Vzz_1e21_V_per_m2": 0.84, "asymmetry": 0.38, "isotope": "17O", "quadrupole_coupling_size_MHz": 0.518, "highest_NQR_line_MHz": 0.151}}}, "ground_state": {"method": "r²SCAN+U", "program": "dft", "energy_above_hull_meV_per_atom": 2, "magnetic_order": "ferrimagnetic"}, "notes_on_the_results": {"notes": ["Where the asymmetry is near 1, Vzz's sign and axis say little.", "The remaining notes are on the crystal's structure and ground state.", "The crystal's relaxation began in space group I4/m with 50 atoms in the primitive cell, and didn't keep that symmetry.", "Its opposed Fe moments are equal, as in an antiferromagnet, and it counts as ferrimagnetic only because no symmetry relates their sites.", "The electrons with a U may settle in several states, and this is the lowest that a search found in this cell."]}, "run_times": {"this_property": ["r²SCAN+U single point with electric field gradients (100 atoms, 40 k-points, spin-polarised): 24 min on 16 vCPUs (AMD EPYC)."]}}